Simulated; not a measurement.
{"formula": "Y2W3O12", "space_group": "Pbcn", "property": "point defect", "of": {"defect": "F on O's site", "site": ["O", "8d", 0.236, 0.18, 0.4794]}, "method": {"name": "r²SCAN supercell at one k-point, searched from several starting structures in PBEsol, relaxed in VASP, given its energies by single points in our DFT code, corrected for its size, and set against HSE06's band edges", "program": "VASP 6.6.1 for the supercells' structures, with our DFT code for their energies, our DFT code for the band edges and the permittivity, and pydefect 0.10.1 for the correction", "known_error": "Twenty donors' levels were 0.15 eV from measured ones on average, but the seven deeper than 0.1 eV were 0.4 off and the worst 1.4; formation energies were 0.5 eV off for Schottky and Frenkel pairs, nearly all in halides, and a like calculation of neutral oxygen vacancies was 0.8 eV off. All those tests but the oxygen vacancies' had VASP's energies for the supercells, and not our DFT code's. The cells weren't relaxed again in our DFT code, which would usually change the energies only slightly. A capture's relaxation and emission peak are more sensitive to that."}, "notes": ["The remaining notes are on the crystal's structure and ground state.", "A real form can lie above another if it is made at high pressure or temperature. DFT can also misrank two forms, as r²SCAN puts rutile above anatase, and hcp Co above bcc.", "In a wide-gap oxide of Ti, V, Nb, Ta, Mo or W, the gap in r²SCAN is typically 0 to 15% below the measured edge of absorption, by our tests."], "caution": "Some of these results are doubtful; see the notes after them.", "values": {"host_band_gap_eV": 6.16, "stable_charges": [1, 0, -1], "transition_levels": [{"charges": "+1/0", "above_valence_band_eV": 4.37, "below_conduction_band_eV": 1.79}, {"charges": "0/-1", "above_valence_band_eV": 5.37, "below_conduction_band_eV": 0.79}], "formation_energy_with_fermi_level_at_valence_band_top_eV": {"+1": -2.03, "0": 2.34, "-1": 7.71}, "formation_energy_with_fermi_level_in_mid_gap_eV": 1.05, "growth_for_these_energies": {"favours_the_defect": "most", "chemical_potentials_from_elements_at_0_K_eV": {"F": -3.77, "O": -2.45}, "in_equilibrium_with": ["solid Y₂WO₆ from the Materials Project", "solid YF₃ from the Materials Project", "solid W₉O₂₆ (structure by analogy)"]}, "unpaired_electrons": {"+1": 0, "0": 1, "-1": 0}, "capture_of_a_carrier": {"charge_before": 0, "captures": "hole", "zero_phonon_line_eV": 4.37, "relaxation_energy_eV": 1.81, "mean_phonon_energy_meV": 55, "huang_rhys_factor": null, "classical_barrier_to_nonradiative_capture_eV": 0.9, "emission_peak_if_radiative_eV": 2.55, "emission_width_at_300_K_eV": 0.84}}, "structure": {"cell": {"a": 14.05, "b": 10.05, "c": 10.158}, "sites": [["Y", "8d", 0.1179, 0.2508, 0.032], ["W", "4c", 0, 0.5256, 0.25], ["W", "8d", 0.143, 0.1085, 0.3844], ["O", "8d", 0.0329, 0.1802, 0.431], ["O", "8d", 0.0616, 0.3727, 0.8646], ["O", "8d", 0.0831, 0.4232, 0.1662], ["O", "8d", 0.139, 0.0658, 0.9121], ["O", "8d", 0.1627, 0.1394, 0.2145], ["O", "8d", 0.236, 0.18, 0.4794]], "relaxed_in": "r²SCAN", "starting_structure": "a calculated one from the Materials Project"}, "ground_state": {"method": "r²SCAN", "program": "our DFT code", "energy_above_hull_meV_per_atom": 17, "magnetic_order": "none"}, "notes_on_the_results": {"notes": ["Charges from +1 to −1 were calculated, in a supercell of 68 atoms whose images lie 10.1 Å apart. There, at one mean-value k-point, away from Γ, VASP relaxed eleven defect structures with PBEsol, and then, with r²SCAN, the best at each charge that the defect held. A relaxation stops, often at its first step in the second functional, once it is predicted to gain under 4 meV more in the first or 8 meV in the second, and that gain is counted. One that runs out of steps may have up to 50 meV left. The size correction (after Kumagai and Oba) uses a static permittivity of 5.9 to 6.3 by axis. Of three sites it is on the one that is lowest at a charge of +1, by 0.00 and 0.06 eV in PBEsol. Its other charges were started only there, and on another site its levels may differ. Of the six sites that O has, only three were calculated.", "Aligned by the mean electrostatic potential, HSE06's valence-band top lies 0.71 eV below r²SCAN's, and its conduction-band bottom 0.42 eV above r²SCAN's, whose gap is 5.02 eV with the supercell's settings. These values leave out spin–orbit coupling, which narrows the ground state's gap by 0.02 eV. Unless it is said below, a deep level stays put while those edges move, so its depth changes by that edge's shift.", "The formation energies and levels are from single points in our DFT code with r²SCAN, at the same k-point, on the structures that VASP relaxed: the perfect cell's and the defect's at charges of +1, 0 and −1. The elements' energies are our DFT code's too, as the chemical potentials are. The structures, the spins, the orbitals that decide which states count and the relaxation that follows a capture are VASP's. So are r²SCAN's own gap and band edges above, and the energy by which the perfect crystal traps a carrier, which therefore compares only roughly with the energies here.", "At a charge of +1, it has 1 W at 1.89 Å and 1 Y at 2.40 Å, where O had 1 W at 1.78 Å and 1 Y at 2.23 Å. At a charge of 0, with one unpaired electron and 84% of the atoms' spin on one W, it has 1 W at 2.02 Å and 1 Y at 2.29 Å, where O had 1 W at 1.78 Å and 1 Y at 2.23 Å, and lies 0.5 Å off the site. At a charge of −1, it has 1 W at 2.13 Å and 1 Y at 2.23 Å, where O had 1 W at 1.78 Å and 1 Y at 2.23 Å, and lies 1.1 Å off the site.", "At a charge of 0 the defect can capture a hole from the valence-band top, which frees 4.37 eV. The atoms then move, by 7.3 amu^½ Å in mass-weighted distance, and give 1.81 eV to phonons, so the emission peaks at 2.55 eV. Of that relaxation, 0.34 eV is the correction for the cell's size, mostly for the ions' polarisation beyond it. The motion and its forces are only those within the cell. By the forces that set off that motion, the phonons' mean energy is 55 meV, and so the Huang–Rhys factor is 33. That makes the band 0.74 eV wide at half its height in the cold, and 0.84 eV at 300 K. The two states' parabolas cross 0.90 eV up, which is the classical barrier to capture without light. Any error in HSE06's gap passes into these energies. Stiff modes rule the phonons' mean energy, and far softer ones the atoms' motion, so that Huang–Rhys factor can't be trusted. The hole is taken from its band's edge, though by this method it first traps itself in this crystal, by 0.67 eV, which would lower the zero-phonon line by as much. In our tests in GaN, this method's emission peaks were 0.15 to 0.9 eV too low.", "F₂ and O₂ are taken as no richer than at 1000 K and 1 bar, and all else is at 0 K. With the Fermi level less than 2.03 eV above the valence-band top its energy is below zero, so it would form until it had pushed the Fermi level back.", "By this method, the last electron at a charge of −1 is bound hardly more deeply, if at all, than one that traps itself in the perfect crystal, which gains 0.78 eV with its self-interaction avoided. So it may belong or pass to the host, and that charge may not be stable. Only the nearest neighbours are listed, so longer bonds may be left out. In such a compound of W, HSE06's gap may be too wide as well as too narrow, and the levels' depths err with it. The edges' error also passes into the formation energies of charged states, and of those with a shallow or localised carrier.", "The remaining notes are on the crystal's structure and ground state.", "The crystal lies 17 meV per atom above another structure of this formula, one built by analogy in space group C2/c."]}, "run_times": {"this_property": ["Our DFT code, r²SCAN single point (68 atoms, 8 k-points): 15 s on 16 vCPUs (AMD EPYC).", "Our DFT code, r²SCAN single point, 4 runs (68 atoms, 1 k-point): from 35 s (charged cell) to 3.0 min (spin-polarised) on 4 vCPUs (Intel Xeon), summing to 8.6 min.", "Our DFT code, HSE06 single point with band energies (68 atoms, 4 k-points, bands at 3 k-points): 12 min on 32 vCPUs (AMD EPYC).", "Our DFT code, r²SCAN single point with band energies (68 atoms, 18 k-points, bands at 4 k-points): 21 s on 16 vCPUs (AMD EPYC).", "Our DFT code, r²SCAN DFPT Γ-point phonons, permittivity and Born charges with their ground state (68 atoms, 8 k-points, further k-points of its own for the field's response): 7.8 min on 16 vCPUs (AMD EPYC).", "pydefect, finite-size charge corrections, 12 runs: 3 to 4 s each on 4 vCPUs (Intel Xeon), summing to 38 s.", "Its runs, timed or not, include those on the perfect crystal, and any on an element, but not those behind its hull of competing phases."]}}